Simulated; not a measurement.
{"formula": "TaTe2", "space_group": "R3m", "property": "electric field gradients and quadrupole couplings", "method": {"name": "r²SCAN+rVV10", "program": "dft", "known_error": "In our tests on 74 crystals, none a known magnet or with a U, 83 quadrupole couplings lay typically 10% from the measured ones, but small ones can be far off, and in four salts with nearly degenerate d orbitals Fe's Mössbauer splittings were mostly 1.6 to 3 times too large."}, "notes": ["The gradients are for atoms at rest. Vzz is the tensor's principal value of largest size. A coupling is the size of eQVzz/h, for the isotope's tabulated quadrupole moment Q (Stone, IAEA, INDC(NDS)-0833, 2021). A site's number counts its element's sites in the structure's order.", "Spin–orbit coupling is left out, which can move the gradients at and beside Ta and Te. In our tests it moved some heavy elements' by next to nothing, and Bi's in Bi₂Se₃ by over half.", "The gradients are those of the magnetic state, whose order, uneven filling of the orbitals or slight distortion can give a site a gradient or an asymmetry that the structure's symmetry forbids. Where it makes a site's atoms differ, the largest is given. An NQR line leaves out the hyperfine field of that order, which would split it.", "The remaining notes are on the crystal's structure and ground state.", "r²SCAN+rVV10 can choose the wrong magnetic order, or give one to a crystal that really has none."], "caution": "The crystal's structure or ground state is in some doubt; see the notes after the results.", "values": {"sites": {"Ta": {"Vzz_1e21_V_per_m2": -20.2, "asymmetry": 0.05, "Vzz_axis": "along c", "isotope": "181Ta", "quadrupole_coupling_size_MHz": 1549, "highest_NQR_line_MHz": 332}, "Te1": {"Vzz_1e21_V_per_m2": -11.8, "asymmetry": 0.03}, "Te2": {"Vzz_1e21_V_per_m2": -11.1, "asymmetry": 0.03}}}, "structure": {"cell": {"a": 3.687, "c": 21.076}, "sites": [["Ta", "3a", 0, 0, 0], ["Te", "3a", 0, 0, 0.2473], ["Te", "3a", 0, 0, 0.4197]], "relaxed_in": "r²SCAN+rVV10", "starting_structure": "a calculated one from the Alexandria database"}, "ground_state": {"method": "r²SCAN+rVV10", "program": "dft", "energy_above_hull_meV_per_atom": 21, "magnetic_order": "antiferromagnetic"}, "notes_on_the_results": {"notes": ["By Löwdin's projections, Ta's d orbitals hold 4.05 electrons, and dxy + dx²−y² − (dxz + dyz)/2 − dz² is −0.11, with z along the axis of Vzz. These counts move charge from anions to cations, so they compare only between sites with like neighbours, and to about 0.03 electron. A positive imbalance makes Vzz more positive, but uneven p orbitals, which aren't counted, often outweigh it.", "The remaining notes are on the crystal's structure and ground state.", "The crystal lies 21 meV per atom above another structure of this formula, one from the Materials Project in space group C2/m.", "In its magnetic order, a distortion strains the crystal by up to 0.3% and shifts atoms by up to 0.01 Å, which is averaged out in the structure that is given.", "Calculated moments can open a gap as narrow as this crystal's in one that is really a metal, as r²SCAN's do in TaSe₂, though a real gap may also be wider.", "The moments vanish in a run with spin–orbit coupling, so the magnetic order that is given may exist only without it."]}, "run_times": {"this_property": ["r²SCAN+rVV10 single point with electric field gradients, 2 runs (12 atoms, spin-polarised): 1.9 min (540 k-points) and 2.4 min (300 k-points) on 16 vCPUs (AMD EPYC).", "r²SCAN+rVV10 single point (12 atoms, 784 k-points, spin-polarised): 4.3 min on 16 vCPUs (AMD EPYC).", "Together these used 2.3 vCPU-hours."]}}